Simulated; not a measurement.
{"formula": "Na2Pb2USe6", "space_group": "C2/m", "property": "spin–orbit splittings at the band edges", "method": {"name": "r²SCAN with spin–orbit coupling", "program": "dft", "known_error": "In our tests on 11 semiconductors with no atom heavier than tellurium, r²SCAN's split-off energies were typically 5% under the measured ones (in Carrier and Wei, arXiv:cond-mat/0403409), while its gaps are usually too narrow, and its spin splittings have had only one test against measurement (Sakano et al., arXiv:1205.3005)."}, "notes": ["The bands, and so the gap, were made self-consistent with spin–orbit coupling, with no atom moved.", "The crystal has an inversion, which with time reversal keeps every level twofold, so no band's spins are split.", "Coordinates of k are in the reciprocal axes of the conventional cell.", "The remaining notes are on the crystal's structure and ground state.", "Without spin–orbit coupling, the gap in r²SCAN+rVV10 of a compound of Pb, Bi or Po can be far wider than the real one, as it is in PbTe and Bi₂Te₃.", "With spin–orbit coupling a gap in r²SCAN+rVV10 is usually too narrow, so it needn't be nearer the real one than the gap without."], "values": {"r²SCAN_gap_without_the_coupling_eV": 0.75, "r²SCAN_gap_with_the_coupling_eV": 0.56, "valence_top_at": "zone-boundary point k = (0.5, 0.5, 0)", "conduction_bottom_at": "near k = (0.32, 0.96, 0.08)", "valence_spin_splitting_meV": 0, "valence_spin_splitting_coefficient_α_eV_Å": 0, "conduction_spin_splitting_meV": 0, "conduction_spin_splitting_coefficient_α_eV_Å": 0}, "structure": {"cell": {"a": 7.479, "b": 12.536, "c": 7.124, "beta": 110.88}, "sites": [["Na", "4g", 0, 0.1788, 0], ["Pb", "4h", 0, 0.3323, 0.5], ["U", "2c", 0, 0, 0.5], ["Se", "4i", 0.2112, 0, 0.266], ["Se", "8j", 0.2325, 0.1515, 0.7379]], "relaxed_in": "r²SCAN+rVV10", "starting_structure": "a calculated one from the Alexandria database"}, "ground_state": {"method": "r²SCAN+rVV10", "program": "dft", "energy_above_hull_meV_per_atom": 64, "magnetic_order": "none"}, "notes_on_the_results": {"notes": ["Without the coupling, the conduction edge at the zone-boundary point k = (0.5, 0.5, 0) has three levels within 272 meV. With it, the second pair of levels there lies 400 meV higher than the first, and the third 605 meV higher. The closest fit to one threefold level has a split-off energy of 459 meV. That doesn't count as a value, since they may be unrelated f levels of U.", "Without the coupling, the valence edge isn't a threefold level that lies clear of the other bands, so it gets no split-off energy."]}, "run_times": {"this_property": ["r²SCAN single point, 2 runs (11 atoms): 26 s (120 k-points) and 29 s (36 k-points) on 4 vCPUs (Intel Xeon).", "r²SCAN single point with band energies, 2 runs (11 atoms, 80 k-points): 16 s (bands at 45 k-points) and 24 s (bands at 130 k-points) on 16 vCPUs (Intel Xeon).", "r²SCAN single point with band energies (11 atoms, 80 k-points, bands at 30 k-points): 37 s on 4 vCPUs (Intel Xeon).", "r²SCAN+SOC single point with band energies (11 atoms, 60 k-points, with a search for the band edges over many further k-points): 28 s on 16 vCPUs (Intel Xeon).", "Together these used 24 vCPU-minutes."]}}